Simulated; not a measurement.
{"formula": "Au5Sb", "space_group": "P4/mmm", "property": "electric field gradients and quadrupole couplings", "method": {"name": "r²SCAN", "program": "dft", "known_error": "These runs use's own PAW data, which differ from the ground state's."}, "notes": ["The gradients are for atoms at rest. Vzz is the tensor's principal value of largest size. A coupling is the size of eQVzz/h, for the isotope's tabulated quadrupole moment Q (Stone, IAEA, INDC(NDS)-0833, 2021). A site's number counts its element's sites in the structure's order.", "Spin–orbit coupling is left out, which can move the gradients at and beside Au and Sb. In our tests it moved some heavy elements' by next to nothing, and Bi's in Bi₂Se₃ by over half."], "caution": "Some of these results are doubtful; see the notes after them.", "values": {"sites": {"Au1": {"Vzz_1e21_V_per_m2": -10.2, "asymmetry": 0.0, "Vzz_axis": "along c (towards a neighbouring Au)", "isotope": "197Au", "quadrupole_coupling_size_MHz": 135, "highest_NQR_line_MHz": 67.5}, "Au2": {"Vzz_1e21_V_per_m2": -12.0, "asymmetry": 0.0, "Vzz_axis": "along c (towards a neighbouring Au)", "isotope": "197Au", "quadrupole_coupling_size_MHz": 158, "highest_NQR_line_MHz": 79.2}, "Au3": {"Vzz_1e21_V_per_m2": -1.89, "asymmetry": 0.0, "Vzz_axis": "along c (along its bonds to Au and Sb)", "isotope": "197Au", "quadrupole_coupling_size_MHz": 25.1, "highest_NQR_line_MHz": 12.5}, "Sb": {"Vzz_1e21_V_per_m2": -7.9, "asymmetry": 0.0, "isotope": "121Sb", "quadrupole_coupling_size_MHz": 104, "highest_NQR_line_MHz": 31.1}}}, "structure": {"cell": {"a": 3.637, "c": 8.617}, "sites": [["Au", "1a", 0, 0, 0], ["Au", "2g", 0, 0, 0.3254], ["Au", "2h", 0.5, 0.5, 0.1624], ["Sb", "1d", 0.5, 0.5, 0.5]], "relaxed_in": "r²SCAN", "starting_structure": "a calculated one from the Alexandria database"}, "ground_state": {"method": "r²SCAN", "program": "dft", "energy_above_hull_meV_per_atom": 85, "magnetic_order": "none"}, "notes_on_the_results": {"notes": ["At Au3, a coarser mesh of k-points changes the gradient by 6%.", "By Löwdin's projections in the DFT code, Au1's d orbitals hold 9.77 electrons, and dxy + dx²−y² − (dxz + dyz)/2 − dz² is +0.01, with z along the axis of Vzz; Au2's d orbitals hold 9.71 electrons, and dxy + dx²−y² − (dxz + dyz)/2 − dz² is +0.01, with z along the axis of Vzz; Au3's d orbitals hold 9.76 electrons, and dxy + dx²−y² − (dxz + dyz)/2 − dz² is +0.03, with z along the axis of Vzz. These counts move charge from anions to cations, so they compare only between sites with like neighbours, and to about 0.03 electron. A positive imbalance makes Vzz more positive, but uneven p orbitals, which aren't counted, often outweigh it.", "The gradient at Au1, Au2 and Au3 is less sure than the known error says. Those of linear gold(I) were 11 to 38% too small, and those of square-planar gold(III) up to 1.9 mm/s off, most of all where the measured one is near zero.", "At Sb, a coarser mesh of k-points may change the gradient by up to a quarter, or by 0.04 × 10²¹ V/m² where it is small."]}, "run_times": {"this_property": ["r²SCAN single point with electric field gradients (6 atoms, 3,388 k-points): 92 s on 4 vCPUs (Intel Xeon).", "r²SCAN single point with electric field gradients on a coarser k-mesh as a check (6 atoms, 1,620 k-points): 16 s on 4 vCPUs (Intel Xeon).", "r²SCAN single point (6 atoms, 768 k-points): 22 s on 4 vCPUs (Intel Xeon).", "Together these used 8.7 vCPU-minutes."]}}